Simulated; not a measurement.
{"formula": "CaIrGe3", "space_group": "I4mm", "property": "surface energy and work function", "of": {"face": "(1 0 1)", "terminations": ["half a plane of Ca, with Ge at 0.99 Å beneath it as cut", "half a plane of Ca, with Ge at 1.03 Å beneath it as cut"]}, "method": {"name": "r²SCAN on a slab", "program": "dft", "known_error": "In our r²SCAN tests, work functions were 0.2 eV too low on average and up to 0.7 (37 faces of 16 crystals), and five elements' mean surface energies within 21% of measurement; compounds' are untested."}, "notes": ["The surface stress is rough: in our test on one face of a metal, it went from 0.8 to 1.9 N/m with the mesh and the thickness.", "The cut leaves half of one plane on each side, and a face that ends in a whole plane can have very different values.", "The cut breaks 24.9 Ca–Ge (3.24 to 3.37 Å), 10.4 Ca–Ir (3.46 to 3.51 Å), 4.1 Ge–Ge (2.71 Å) and 4.1 Ir–Ge (2.45 Å) bonds per nm², for the two new faces together.", "The slab's two sides differ, so its energy and stress are their means, and any pair of numbers is in the order of the terminations.", "The slab is bare and stoichiometric. A learned potential (PET-OMat) chose its cut and starting positions, from which r²SCAN relaxed it, with its middle held. A reconstruction may have been missed, and no other thickness was tried.", "The values leave out spin–orbit coupling."], "structure": {"cell": {"a": 4.413, "c": 10.004}, "sites": [["Ca", "2a", 0, 0, 0], ["Ir", "2a", 0, 0, 0.3511], ["Ge", "2a", 0, 0, 0.5877], ["Ge", "4b", 0, 0.5, 0.245]], "relaxed_in": "r²SCAN", "starting_structure": "a calculated one, made by putting other elements into a structure from the Materials Project or the Crystallography Open Database and relaxing it with the learned potential PET-OMat", "slab": {"atoms": 40, "thickness_A": 16.2, "surface_cell": {"a": 5.9, "b": 8.59, "gamma": 107.6}}}, "values": {"mean_surface_energy_J_per_m2": 0.97, "work_function_eV": [3.44, 3.14], "mean_tensile_surface_stress_averaged_over_directions_N_per_m": 0.9, "outer_atoms_move_out_from_slab_middle_A": [{"Ca": -0.43}, {"Ca": -0.51}]}, "ground_state": {"method": "r²SCAN", "program": "dft", "energy_above_hull_meV_per_atom": 1, "magnetic_order": "none"}, "notes_on_the_results": {"notes": ["Another cut of this face gives 0.96 J/m², as the mean of its two sides."]}, "run_times": {"this_property": ["The learned potential PET-OMat, first guess at the structure, which DFT may not use (5 atoms): 10 s on 4 vCPUs (AMD EPYC).", "The learned potential PET-OMat, screening and relaxations of candidate slabs, 3 runs (at most 112 atoms): from 28 s (1 face) to 3.3 min (12 faces) on 16 vCPUs (AMD EPYC), summing to 4.3 min.", "r²SCAN relaxation in a fixed cell, 6 runs (cell with vacuum): from 17 s (15 atoms, 81 k-points, 5 steps) to 95 s (40 atoms, 35 k-points, 7 steps) on 16 vCPUs (AMD EPYC), summing to 5.8 min.", "r²SCAN single point, 8 runs: from 33 s (10 atoms, 1,053 k-points) to 1.8 min (40 atoms, 70 k-points, cell with vacuum) on 16 vCPUs, summing to 8.2 min.", "r²SCAN single point, 4 runs: from 17 s (5 atoms, 13×13×13 k-mesh) to 68 s (5 atoms, 2,340 k-points) on 4 vCPUs, summing to 3.3 min.", "Together these used 5.1 vCPU-hours.", "These runs were for 6 cuts of its faces together."]}}